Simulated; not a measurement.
{"material": "amorphous La₄₉Ti₂₃Zr₁₆Sc₁₂ oxide", "nominal_atomic_percent": {"La": 18.18, "O": 62.89, "Sc": 4.45, "Ti": 8.53, "Zr": 5.94}, "how_its_cells_were_made": "The learned potential PET-MAD-S 1.6 cooled 6 melts of about 100 atoms (starting temperature 3500 to 4000 K) at 77 to 88 K/ps, with its pressure corrected to DFT's, to 45% of their starting temperature, and then to 300 K in a few ps. VASP, in r²SCAN+rVV10 without spin, then relaxed each glass's atoms and volume at 0 K. Springs kept the hot anions from pairing. So fast a quench leaves more disorder than a real glass has, and the composition may really crystallise or unmix.", "cells": 6, "density": {"method": "The volume that VASP's r²SCAN+rVV10 gave after the learned potential's quench.", "known_error": "It was 4% from the measured density (root mean square) in 45 oxide glasses and dense films.", "g_per_cm3": 5.47}, "thermal_conductivity": {"method": "Calculated by the harmonic theory of Allen and Feldman, in r²SCAN+rVV10 without spin, by our plane-wave PAW DFT code. That relaxed each cell's atoms again at its volume, to 0.003 eV/Å, and found its force constants by perturbation theory, at 500 eV and Γ. They were interpolated to 4×4×4 wavevectors, with the long-ranged forces of the Born charges. A mode's diffusivity sums its couplings to the others by the heat flux, and we gave that sum's delta function a Gaussian's standard deviation of 0.95 to 1 meV, which is four spacings of the lower half of the modes. The modes have Bose–Einstein statistics, and the structure is frozen at every temperature. Anharmonicity, the long free paths of sound waves, any electrons' heat and a film's interfaces are left out.", "known_error": "It usually reads low, and it failed its check on films. For about 55 bulk oxide glasses at room temperature, it gave a median 0.8 of the measured value, and 0.65 to 1.1 for eight in ten. About a quarter of those were measured as diffusivities, which we multiplied by our own heat capacities. For 19 oxide and nitride films the median was 0.8 too, but that range was 0.5 to 1.6, and it predicted the changes between one laboratory's films no better than assuming none. In–Zn and In–Ga–Zn oxides read 0.45 to 0.75, and no oxide of Hf or Zr could be checked. Other temperatures are nearly unchecked, and the cold values can be much lower still, as Si₃N₄'s was at 100 K.", "numerical_tests": "In tests on three to fourteen oxide cells each, other k-points, a higher cutoff or HSE06 moved the value at 300 K by under 2%. Twice the atoms moved Al₂O₃'s by 2%, and SiO₂'s by −1 ± 8%. VASP's force constants, with our own sum, agreed within 3% in two cells.", "cautions": ["Some of these results are doubtful; see the notes after them."], "at_300_k_w_per_m_k": 0.822, "its_standard_error_over_the_cells": 0.01, "by_cell_at_300_k_w_per_m_k": {"1": 0.852, "2": 0.8, "3": 0.841, "4": 0.841, "5": 0.774, "6": 0.823}, "thermal_diffusivity_at_300_k_mm2_per_s": 0.355, "by_temperature_w_per_m_k": {"100 K": 0.412, "150 K": 0.572, "200 K": 0.686, "250 K": 0.766, "300 K": 0.822, "400 K": 0.89, "500 K": 0.927, "600 K": 0.948}, "notes_on_the_results": {"cautions": ["In cells 1 and 3, some interpolated modes away from Γ are imaginary, and are left out."]}}, "minimum_thermal_conductivity": {"method": "Cahill and Pohl's formula, for comparison, with the speeds of sound from Voigt's averages of VASP's r²SCAN+rVV10 elastic constants. For those a learned potential proposed how the ions follow a strain.", "known_error": "For about 75 oxides and nitrides, the value at 300 K was a median 1.0 times the measured one, and 0.7 to 1.6 for eight in ten. Such cells' Young's moduli average about a fifth under the measured ones, so the speeds are probably a tenth low.", "longitudinal_and_transverse_speeds_km_per_s": [5.18, 2.58], "at_300_k_w_per_m_k": 0.88, "at_high_temperature_w_per_m_k": 0.98}, "thermodynamics": {"method": "Our harmonic sums over the same r²SCAN+rVV10 modes of our DFT code, at constant volume.", "known_error": "They weren't checked against measurements. They leave out anharmonicity, expansion, the glass transition and the configurational entropy.", "heat_capacity_j_per_g_k": {"100 K": 0.186, "150 K": 0.277, "200 K": 0.343, "250 K": 0.39, "300 K": 0.423, "400 K": 0.463, "500 K": 0.486, "600 K": 0.499}, "vibrational_entropy_at_300_k_j_per_k_and_mole_of_atoms": 21.8, "zero_point_energy_mev_per_atom": 61.1}, "vibrations": {"method": "Our sums over the same harmonic r²SCAN+rVV10 modes and Allen–Feldman diffusivities of our DFT code, with the cells pooled. A participation ratio is 1 where all atoms share a mode's energy equally.", "known_error": "They weren't checked against measurements. In four cells of various glasses, VASP's wavenumbers agreed within about 5 cm⁻¹ (root mean square). So small a cell describes the lowest band poorly, and overstates a localised mode's participation ratio.", "columns": ["per cent of the modes", "their mean diffusivity in mm²/s", "per cent of the conductivity at 300 K", "their mean participation ratio at Γ", "per cent of the infrared intensity at Γ, by the Born charges of every cell"], "by_wavenumber_per_cm": {"0 to 50": [2.2, 0.811, 6.4, 0.15, 0.3], "50 to 100": [8.4, 0.503, 14.8, 0.21, 1.4], "100 to 150": [10.3, 0.396, 14.1, 0.28, 3.4], "150 to 200": [9.5, 0.326, 10.4, 0.41, 6.5], "200 to 250": [9.5, 0.297, 9.1, 0.43, 9.5], "250 to 300": [9.7, 0.296, 8.8, 0.4, 11.1], "300 to 350": [9.0, 0.323, 8.5, 0.4, 12.9], "350 to 400": [8.2, 0.313, 7.0, 0.38, 12.0], "400 to 450": [7.3, 0.311, 5.8, 0.36, 10.4], "450 to 500": [6.1, 0.31, 4.4, 0.33, 7.1], "500 to 550": [5.0, 0.329, 3.5, 0.3, 6.9], "550 to 600": [3.9, 0.345, 2.6, 0.3, 6.4], "600 to 650": [3.1, 0.322, 1.7, 0.24, 4.4], "650 to 700": [2.8, 0.317, 1.4, 0.22, 3.2], "700 to 750": [2.7, 0.254, 1.0, 0.17, 2.5], "750 to 800": [1.7, 0.152, 0.3, 0.08, 1.5], "800 to 850": [0.6, 0.095, 0.1, 0.04, 0.5]}}, "dielectric_response": {"method": "Perturbation theory in r²SCAN+rVV10 by our DFT code, on a shifted 2×2×2 mesh, with the ions' part from the harmonic modes at Γ. One soft mode can dominate that part in a cell, so these are medians over every cell.", "known_error": "These weren't themselves checked against measurements. In 356 oxide cells both constants were a median 2% above those of a method in VASP, whose static constant erred by about 25% against measured oxides. That one was 1.6 to 1.8 times too high for five of nine films with much La or Zr, and only 0.4 to 0.6 of the four highest measured constants, those of Nb₂O₅, SrTa₂O₆, LaLuO₃ and a bismuth borate.", "electronic_dielectric_constant": 4.49, "static_dielectric_constant": 24.4, "mean_born_charges_e": {"La": 4.24, "O": -2.57, "Sc": 3.73, "Ti": 4.42, "Zr": 5.0}}, "run_times": ["r²SCAN+rVV10 relaxation, perturbation theory with a field and Allen–Feldman sums in our DFT code, 6 runs (97 to 102 atoms): 616 to 712 s each on 16 vCPUs (AMD EPYC)."]}